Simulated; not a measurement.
{"material": "amorphous Al₀.₇Zr₀.₃O₁.₂N₀.₃ on 4H-SiC", "family": "amorphous insulators on GaN and silicon carbide", "design": {"channel": "4H-SiC", "host": "Al", "guest": "Zr", "share": 0.3, "nitrogen": 0.2}, "what": "one cell of amorphous Al₀.₇Zr₀.₃O₁.₂N₀.₃", "formula": "Al32Zr14N14O55", "method": "Quenched from the melt with the learned potential PET-MAD, which also gave the vibrations, and relaxed with its cell in r²SCAN (our DFT code). The gap with vibrations is from one snapshot, so its difference from the gap at rest is noisy. A gap is at Γ. It passes over one filled level for every 20 anions, and up to as many empty ones that are spread over fewer than ten atoms. The optical permittivity is from r²SCAN in VASP.", "check_against_measurements": {"summary": "Barriers for holes were compared with 18 photoemission values from three groups, mostly of simple oxides on GaN. A change of insulator within one group's values was 0.63 eV off, against 1.03 eV for predicting no change, but among the metal oxides alone it was hardly better than predicting no change. Barriers for electrons failed the same check (1.6 eV off, no better than no change), and oxynitrides, the interface's own dipole and the other properties are unchecked.", "properties": {"barrier for holes": {"bar": "missed, with an error in a change of 0.63 eV, where 0.5 was allowed and predicting no change gives 1.03", "least_change_taken_as_resolved": "0.65 eV"}}, "failed": {"barrier for electrons": "an error in a change of 1.63 eV, against a bar of 0.50 and 1.60 for predicting no change"}}, "known_limit": "Against 12 measured cases on GaN and SiC, ten of this method's conduction edges were within about 0.8 eV, as often high as low. MgO's was about 3 eV too low, and that of an oxide of Al and Ti 1.5 eV too high. So a change in the barrier for electrons between insulators was no better than predicting none.", "caveats": ["By our own rule, a cell is partly crystallised if its cations' strongest Bragg peak is over half a perfect crystal's. Glassy ones have 0.15 to 0.4 of it, and some lie between.", "The hybrid's gaps of these glasses can miss those of real films by about 2 eV either way. Silica's is 9.9 eV against a measured 8.9 (Afanas'ev and Stesmans, 2000), and MgO's barriers on GaN are 2.3 eV for holes and 0.1 for electrons, against a measured 1.2 and 2.8 (Supardan and colleagues, 2019)."], "quench_ps": 13.8, "partly_crystallised": false, "density_g_cm3": 3.733, "optical_permittivity_zz": 3.644, "gap_ev": {"r2scan": 3.439, "hse06": 4.35, "dielectric_dependent_pbe0": 5.306, "dielectric_dependent_pbe0_with_vibrations": 5.206}, "cations": {"Al": {"anions_around": 4.281, "median_bond_angstrom": 1.82}, "Zr": {"anions_around": 5.857, "median_bond_angstrom": 2.132}}, "largest_force_left_ev_angstrom": 0.038, "structure_from_learned_potential": {"lattice_angstrom": [[11.274, 0.0, 0.0], [0.0, 11.274, 0.0], [0.0, 0.0, 11.274]], "sites_fractional": [["N", 0.1564, 0.2177, 0.3994], ["O", 0.6683, 0.9656, 0.6952], ["O", 0.2934, 0.7169, 0.5392], ["O", 0.0391, 0.1401, 0.1419], ["Al", 0.3011, 0.2831, 0.4281], ["Al", 0.6635, 0.932, 0.542], ["Al", 0.3441, 0.9673, 0.2205], ["Al", 0.6113, 0.7137, 0.4149], ["O", 0.1227, 0.467, 0.756], ["Zr", 0.8595, 0.0596, 0.093], ["O", 0.5972, 0.2689, 0.1465], ["Al", 0.5088, 0.9229, 0.7362], ["Zr", 0.9989, 0.8327, 0.8658], ["O", 0.9814, 0.6504, 0.9144], ["Al", 0.1441, 0.125, 0.2701], ["Zr", 0.4546, 0.1963, 0.249], ["Al", 0.9345, 0.8806, 0.5703], ["O", 0.0399, 0.0775, 0.5733], ["O", 0.6594, 0.7596, 0.5564], ["Al", 0.8364, 0.2248, 0.8746], ["O", 0.9846, 0.9549, 0.0075], ["Al", 0.7415, 0.3337, 0.1334], ["O", 0.7377, 0.6383, 0.3591], ["Al", 0.2597, 0.7523, 0.8217], ["O", 0.1698, 0.4212, 0.1608], ["O", 0.8836, 0.2235, 0.4498], ["Al", 0.5402, 0.3407, 0.0124], ["Zr", 0.4218, 0.2422, 0.7899], ["O", 0.4295, 0.4437, 0.0635], ["O", 0.5824, 0.7055, 0.083], ["N", 0.814, 0.6555, 0.0649], ["O", 0.1686, 0.8277, 0.9392], ["O", 0.475, 0.2016, 0.9619], ["Al", 0.1455, 0.7187, 0.5782], ["O", 0.6531, 0.3228, 0.4334], ["O", 0.2595, 0.2671, 0.7601], ["N", 0.4289, 0.1707, 0.4428], ["O", 0.5566, 0.259, 0.6625], ["O", 0.1231, 0.653, 0.0992], ["Al", 0.7989, 0.3574, 0.4027], ["Al", 0.0669, 0.8592, 0.2772], ["Al", 0.6862, 0.7785, 0.9767], ["O", 0.2687, 0.032, 0.5932], ["Zr", 0.7675, 0.7393, 0.213], ["N", 0.118, 0.7247, 0.7388], ["O", 0.6551, 0.6392, 0.8755], ["O", 0.6572, 0.0844, 0.477], ["N", 0.3009, 0.9399, 0.3817], ["Al", 0.0317, 0.5911, 0.7742], ["O", 0.0665, 0.0022, 0.3431], ["Al", 0.6504, 0.9678, 0.2299], ["Al", 0.3254, 0.4432, 0.1806], ["Zr", 0.1595, 0.0224, 0.0148], ["O", 0.9327, 0.9355, 0.7223], ["N", 0.3875, 0.362, 0.3054], ["O", 0.1626, 0.9014, 0.158], ["O", 0.7295, 0.8959, 0.1039], ["O", 0.8469, 0.244, 0.0383], ["Al", 0.0339, 0.2185, 0.5024], ["Al", 0.0229, 0.0675, 0.7287], ["O", 0.7605, 0.3477, 0.8191], ["Zr", 0.5053, 0.5937, 0.974], ["O", 0.8312, 0.3626, 0.2509], ["Al", 0.7323, 0.9519, 0.8321], ["O", 0.4249, 0.0605, 0.7832], ["O", 0.9882, 0.5556, 0.2424], ["N", 0.3036, 0.5827, 0.2665], ["O", 0.6763, 0.435, 0.0252], ["Zr", 0.7633, 0.6054, 0.6019], ["O", 0.1063, 0.2858, 0.944], ["N", 0.0868, 0.575, 0.5181], ["O", 0.4804, 0.631, 0.4113], ["Al", 0.1056, 0.3067, 0.7823], ["Al", 0.391, 0.017, 0.4927], ["O", 0.3541, 0.8572, 0.7549], ["O", 0.0851, 0.8583, 0.5272], ["Al", 0.9726, 0.6065, 0.0774], ["O", 0.5194, 0.3943, 0.8529], ["N", 0.5845, 0.8994, 0.8956], ["O", 0.9239, 0.7942, 0.2771], ["O", 0.3325, 0.9517, 0.0141], ["Al", 0.5751, 0.2151, 0.5071], ["Al", 0.1449, 0.5808, 0.2389], ["Zr", 0.9544, 0.6217, 0.4097], ["Al", 0.2793, 0.9969, 0.7431], ["Al", 0.3843, 0.5037, 0.3934], ["Al", 0.6308, 0.3785, 0.7378], ["O", 0.8123, 0.8281, 0.884], ["O", 0.8744, 0.5653, 0.742], ["N", 0.3517, 0.6708, 0.9311], ["Zr", 0.4905, 0.0188, 0.9962], ["Al", 0.1567, 0.9952, 0.4812], ["O", 0.8489, 0.4863, 0.4862], ["N", 0.7811, 0.0671, 0.2514], ["Al", 0.1561, 0.4507, 0.5912], ["N", 0.145, 0.0272, 0.8264], ["N", 0.5084, 0.024, 0.1814], ["O", 0.3789, 0.8124, 0.2008], ["O", 0.7772, 0.0818, 0.9073], ["O", 0.9396, 0.4589, 0.0183], ["Al", 0.8026, 0.0895, 0.4109], ["Zr", 0.2696, 0.7548, 0.0737], ["O", 0.1381, 0.7277, 0.3292], ["O", 0.6371, 0.5019, 0.6516], ["O", 0.2975, 0.4233, 0.5136], ["Zr", 0.3249, 0.7494, 0.3729], ["O", 0.8957, 0.7293, 0.5517], ["O", 0.9647, 0.2031, 0.7855], ["Zr", 0.7988, 0.5379, 0.9165], ["Zr", 0.035, 0.3265, 0.0901], ["O", 0.6332, 0.8454, 0.3284], ["O", 0.0781, 0.3162, 0.6135], ["O", 0.8239, 0.9536, 0.4922], ["O", 0.4985, 0.9332, 0.5696], ["N", 0.2866, 0.1233, 0.187]]}, "structure_after_r2scan": {"lattice_angstrom": [[11.087, -0.227, 0.249], [-0.227, 11.634, -0.072], [0.249, -0.072, 11.104]], "sites_fractional": [["N", 0.1599, 0.233, 0.3931], ["O", 0.6709, 0.9721, 0.6928], ["O", 0.295, 0.7329, 0.5463], ["O", 0.0448, 0.1446, 0.1347], ["Al", 0.3053, 0.29, 0.4336], ["Al", 0.6551, 0.9331, 0.5354], ["Al", 0.3407, 0.9672, 0.2194], ["Al", 0.6212, 0.7084, 0.444], ["O", 0.1187, 0.4774, 0.7477], ["Zr", 0.8775, 0.0676, 0.0881], ["O", 0.5978, 0.2663, 0.1296], ["Al", 0.5086, 0.9331, 0.735], ["Zr", 0.0036, 0.8341, 0.8642], ["O", 0.9965, 0.6635, 0.9377], ["Al", 0.1482, 0.1392, 0.2657], ["Zr", 0.454, 0.2018, 0.2469], ["Al", 0.9233, 0.8695, 0.5759], ["O", 0.046, 0.0852, 0.5731], ["O", 0.6436, 0.7688, 0.5878], ["Al", 0.8327, 0.2089, 0.8622], ["O", 0.9816, 0.944, 0.019], ["Al", 0.7478, 0.3269, 0.1158], ["O", 0.7527, 0.6579, 0.3731], ["Al", 0.2507, 0.7536, 0.7983], ["O", 0.1744, 0.4042, 0.1628], ["O", 0.8909, 0.1961, 0.4285], ["Al", 0.5422, 0.3475, 0.0026], ["Zr", 0.4237, 0.2458, 0.7725], ["O", 0.4239, 0.4429, 0.0543], ["O", 0.4771, 0.6961, 0.0406], ["N", 0.8288, 0.6637, 0.1038], ["O", 0.177, 0.8244, 0.9376], ["O", 0.4753, 0.2135, 0.9465], ["Al", 0.138, 0.7248, 0.5597], ["O", 0.6581, 0.2938, 0.3863], ["O", 0.2589, 0.2698, 0.7497], ["N", 0.427, 0.1728, 0.4408], ["O", 0.5592, 0.2777, 0.6366], ["O", 0.1483, 0.6526, 0.1231], ["Al", 0.8119, 0.3198, 0.378], ["Al", 0.0982, 0.8687, 0.2947], ["Al", 0.6063, 0.7791, 0.9873], ["O", 0.2656, 0.0337, 0.5977], ["Zr", 0.7947, 0.7725, 0.2358], ["N", 0.1023, 0.7325, 0.7286], ["O", 0.6427, 0.648, 0.8888], ["O", 0.6635, 0.0788, 0.4679], ["N", 0.2999, 0.9423, 0.3834], ["Al", 0.0338, 0.5956, 0.7922], ["O", 0.0776, 0.0143, 0.3415], ["Al", 0.6277, 0.9454, 0.2326], ["Al", 0.3239, 0.4468, 0.1881], ["Zr", 0.1687, 0.012, 0.0207], ["O", 0.9285, 0.9406, 0.7234], ["N", 0.3974, 0.3649, 0.3055], ["O", 0.1836, 0.898, 0.1587], ["O", 0.6701, 0.8425, 0.1171], ["O", 0.8473, 0.2402, 0.0211], ["Al", 0.0348, 0.2192, 0.5002], ["Al", 0.0276, 0.0669, 0.7294], ["O", 0.7437, 0.3037, 0.7977], ["Zr", 0.4592, 0.5674, 0.9199], ["O", 0.8545, 0.335, 0.2252], ["Al", 0.7404, 0.9394, 0.8251], ["O", 0.4276, 0.0691, 0.777], ["O", 0.9927, 0.5683, 0.2663], ["N", 0.3086, 0.5789, 0.2869], ["O", 0.6872, 0.4313, 0.0194], ["Zr", 0.7408, 0.6702, 0.7062], ["O", 0.0971, 0.3136, 0.932], ["N", 0.0856, 0.5798, 0.5046], ["O", 0.4907, 0.6254, 0.4262], ["Al", 0.1032, 0.3174, 0.7727], ["Al", 0.3899, 0.0219, 0.4913], ["O", 0.3547, 0.865, 0.7557], ["O", 0.0743, 0.8629, 0.5206], ["Al", 0.9913, 0.6151, 0.104], ["O", 0.5216, 0.4009, 0.8379], ["N", 0.5784, 0.9062, 0.8937], ["O", 0.9557, 0.8096, 0.2773], ["O", 0.3444, 0.956, 0.0002], ["Al", 0.5817, 0.208, 0.4906], ["Al", 0.149, 0.6055, 0.2829], ["Zr", 0.9164, 0.5837, 0.4387], ["Al", 0.2812, 0.9974, 0.7467], ["Al", 0.391, 0.5037, 0.4001], ["Al", 0.6464, 0.3839, 0.7211], ["O", 0.8072, 0.8028, 0.8477], ["O", 0.8729, 0.5696, 0.7793], ["N", 0.3143, 0.6425, 0.8848], ["Zr", 0.4973, 0.0404, 0.9936], ["Al", 0.1558, 0.9992, 0.4844], ["O", 0.8595, 0.4312, 0.4708], ["N", 0.7846, 0.0164, 0.2387], ["Al", 0.1473, 0.4607, 0.583], ["N", 0.14, 0.0171, 0.832], ["N", 0.5098, 0.0303, 0.1799], ["O", 0.3847, 0.8193, 0.2009], ["O", 0.7893, 0.0621, 0.9116], ["O", 0.9424, 0.4751, 0.0367], ["Al", 0.8115, 0.0627, 0.3976], ["Zr", 0.2902, 0.7523, 0.0581], ["O", 0.1665, 0.7456, 0.3465], ["O", 0.6632, 0.5225, 0.6638], ["O", 0.2988, 0.4275, 0.5194], ["Zr", 0.3515, 0.7544, 0.3773], ["O", 0.8792, 0.72, 0.583], ["O", 0.9717, 0.1976, 0.7822], ["Zr", 0.8043, 0.5652, 0.9607], ["Zr", 0.0324, 0.3371, 0.0897], ["O", 0.6173, 0.8474, 0.3637], ["O", 0.0701, 0.3249, 0.608], ["O", 0.8215, 0.937, 0.4877], ["O", 0.4936, 0.944, 0.5694], ["N", 0.2906, 0.1196, 0.176]]}, "run_times": ["r²SCAN and HSE06 on the channel's crystal in our DFT code (8 atoms): 8 s on 16 vCPUs (Intel Xeon).", "melt, quench and vibrations of the glass with PET-MAD, 6 runs (115 atoms): 2,243 to 3,361 s each on 4 vCPUs (AMD EPYC).", "r²SCAN relaxation of the glass in our DFT code, 6 runs (115 atoms): 124 to 427 s each on 16 vCPUs (AMD EPYC).", "levels of the glass in our DFT code, once with HSE06 and twice with dielectric-dependent PBE0, 6 runs (115 atoms): 169 to 324 s each on 16 vCPUs (AMD EPYC, Intel Xeon).", "melt and quench of the insulator on the channel with PET-MAD, 10 runs (289 atoms): 1,290 to 4,561 s each on 16 vCPUs (AMD EPYC).", "r²SCAN relaxation of the stack in our DFT code, 10 runs (385 atoms): 181 to 527 s each on 16 vCPUs (AMD EPYC, Intel Xeon)."]}